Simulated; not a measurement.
{"formula": "Ag2AlBSe4", "space_group": "I-4", "property": "quasiparticle band gap", "method": {"name": "G₀W₀ from r²SCAN with the DFT code's correction for the incomplete basis, without phonons or spin–orbit coupling, but for the values that name the coupling", "program": "The DFT code, with the basis correction from", "known_error": "In our tests on 29 compounds of Ag, G₀W₀ from r²SCAN with the basis correction and the self-energy's diagonal alone missed 16 measured band gaps by 0.2 eV on average (by 7% in the median) and by 0.4 at worst, and was too wide in 4 and too narrow in 12. It lay from 0.27 eV below to 0.70 eV above the 13 measured optical gaps, which excitons can lower, and differed from them by 9% in the median. Spin–orbit coupling was included in those tests."}, "notes": ["For the gap with spin–orbit coupling, each band edge is moved as the coupling moves it in r²SCAN.", "Coordinates of k are in the reciprocal axes of the conventional cell."], "caution": "Some of these results are doubtful; see the notes after them.", "values": {"band_gap_eV": 2.68, "gap_type": "indirect, but nearly direct", "valence_top_at": "near k = (0.57, 0.02, 0)", "conduction_bottom_at": "Γ", "least_direct_gap_eV": 2.72, "least_direct_gap_at": "Γ", "numerical_error_eV": 0.25, "quasiparticle_weight_at_valence_top": 0.78, "quasiparticle_weight_at_conduction_bottom": 0.8, "gap_between_the_same_states_in_r²SCAN_eV": 1.8, "gap_between_the_same_states_with_bare_exchange_eV": 8.6, "band_gap_with_spin_orbit_eV": 2.67, "least_direct_gap_with_spin_orbit_eV": 2.69}, "structure": {"cell": {"a": 5.87, "c": 10.145}, "sites": [["Ag", "2a", 0, 0, 0], ["Ag", "2c", 0, 0.5, 0.25], ["Al", "2b", 0, 0, 0.5], ["B", "2d", 0, 0.5, 0.75], ["Se", "8g", 0.191, 0.2773, 0.635]], "relaxed_in": "r²SCAN", "starting_structure": "a calculated one from the Alexandria database"}, "ground_state": {"method": "r²SCAN", "program": "dft", "energy_above_hull_meV_per_atom": 37, "band_gap_eV": 1.8, "magnetic_order": "none"}, "notes_on_the_results": {"notes": ["Other k-points, in another valley or along a flat band, lie so near an edge in energy that whether the gap is direct is too close to tell. Taken at face value, the valence band is 0.04 eV lower at Γ than at a point near k = (0.57, 0.02, 0).", "On 32 k-points, with the screening and the empty bands cut off at 100 eV, G₀W₀'s gap is an unconverged 2.41 eV between the final edge states. Extrapolating the mesh, from 16 and 32 points, changes that by +0.05 eV. The DFT code's own correction for the incomplete basis, taken from two further runs on that finer mesh, one without it and one with it and with the program's own choice of bands and screening cutoff, changes it by +0.22 eV. An edge lies between the mesh's points, where the correction is interpolated. The numerical error is about ±0.25 eV, mostly from the basis. The basis's share of that error isn't measured for this crystal, but is taken as 40% of the correction, and at least 0.25 eV.", "The compact d levels of Ag converge very slowly with the basis in GW, so where they form a band edge, the gap rests on the DFT code's correction for that basis, and may be off by a few tenths of an eV.", "Spin–orbit coupling changes r²SCAN's gap by under 0.02 eV.", "As is usual, this G₀W₀ takes only the self-energy's diagonal, and linearises the quasiparticle equation. The weights Z are from the runs without the basis correction.", "The DFT code gives the quasiparticle levels and their correction for the basis, and our own scripts extrapolate them in k-points and interpolate them onto a denser mesh of k-points."]}, "run_times": {"this_property": ["G₀W₀@r²SCAN quasiparticle energies with their ground state, 2 runs (8 atoms, 451 bands, 100 eV screening cutoff): 17 s (16 k-points) and 25 s (32 k-points) on 4 vCPUs (AMD EPYC).", "r²SCAN single point with band energies, 2 runs (8 atoms, 4×4×4 k-mesh): 9 s (bands at 1 k-point) and 10 s (bands at 6 k-points) on 4 vCPUs (AMD EPYC).", "G₀W₀@r²SCAN quasiparticle energies without the basis correction, with their ground state (8 atoms, 32 k-points, 451 bands, 100 eV screening cutoff): 39 s on 4 vCPUs (Intel Xeon).", "G₀W₀@r²SCAN quasiparticle energies with the basis correction, with their ground state (8 atoms, 32 k-points, 292 bands, 101 eV screening cutoff): 41 s on 4 vCPUs (Intel Xeon).", "r²SCAN+SOC single point with band energies (8 atoms, 4×4×4 k-mesh, with a search for the band edges over many further k-points): 9 s on 16 vCPUs (AMD EPYC).", "Together these used 12 vCPU-minutes."]}}